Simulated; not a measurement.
{"formula": "CaNi2O4", "space_group": "P2/c", "property": "vacancy", "of": {"defect": "Ca vacancy", "site": ["Ca", "2e", 0, 0.1369, 0.25], "charge": 0}, "method": {"name": "r²SCAN+U (U = 2.4 eV on Ni) supercell, relaxed in a fixed cell", "program": "dft", "known_error": ""}, "notes": ["It is in a ferrimagnetic supercell of 112 atoms that repeats every 11.5 Å.", "In the compound the chemical potential of Ca is at most its element's, and wherever it is lower, the vacancy costs less by as much.", "Only the neutral defect was calculated, though in a crystal with a gap a charged one may cost less.", "An element's sites are numbered in the order in which the structure lists them.", "The remaining notes are on the crystal's structure and ground state.", "In our tests on oxides, the gap in r²SCAN with a U missed measured ones by 0.5 eV on average, and was about as often too wide as too narrow.", "r²SCAN+U can choose the wrong magnetic order, or give one to a crystal that really has none."], "caution": "The crystal's structure or ground state is in some doubt; see the notes after the results.", "values": {"formation_energy_with_its_atom_put_in_its_element_eV": 7.59, "element_as": "fcc Ca (space group Fm-3m)", "change_of_net_moment_muB": -2.0}, "structure": {"cell": {"a": 5.842, "b": 4.942, "c": 11.935, "beta": 114.83}, "sites": [["Ca", "2e", 0, 0.1369, 0.25], ["Ca", "2f", 0.5, 0.5272, 0.25], ["Ni", "2a", 0, 0, 0], ["Ni", "2d", 0.5, 0, 0], ["Ni", "4g", 0.2418, 0.4961, 0.9916], ["O", "4g", 0.116, 0.3224, 0.0986], ["O", "4g", 0.1959, 0.1733, 0.9038], ["O", "4g", 0.3029, 0.1838, 0.586], ["O", "4g", 0.3862, 0.328, 0.3969]], "relaxed_in": "r²SCAN+U (U = 2.4 eV on Ni)", "starting_structure": "a calculated one from the Materials Project"}, "ground_state": {"method": "r²SCAN+U", "program": "dft", "energy_above_hull_meV_per_atom": 7, "magnetic_order": "ferrimagnetic", "kind_of_order_is_decided_in_this_method": false}, "notes_on_the_results": {"notes": ["Of the sites that DFT relaxed, the cheapest is Ca1.", "Relaxing moves the nearest atoms: 6 O by 0.04 to 0.31 Å outwards.", "The crystal's gap in r²SCAN+U is 0.73 eV, and the vacancy leaves no level deep in it, and no free electrons or holes.", "If Ca's charge in the crystal is +2, as was assumed, its vacancy leaves two holes. A U can hold them on single atoms, so relaxations were started with them on chosen atoms, and with none chosen. In the lowest, they go mainly to 2 Ni at 4.6 Å from the empty site. The moment within those atoms' spheres is 0.0 μB, against 1.0 in the crystal. Of the three starts, one ended in that state. The start on 2 Ni at 3.1 Å ended with them on 2 Ni at 3.1 Å, 0.10 eV higher, and with a net moment of 18.0 μB in the cell against the lowest's 14.0. The start on 1 Ni at 3.1 Å and 1 Ni at 4.1 Å ended with them on 1 Ni at 3.1 Å and 1 Ni at 4.1 Å, 0.30 eV higher, and with a net moment of 16.0 μB in the cell against the lowest's 14.0. No start put a lone hole on a single anion. Other placements may be lower.", "A learned potential (PET-OMat) gave DFT its first guesses, and found no other low minimum by pushing the atoms around this vacancy. Two further starting structures for DFT, on one of the sites, had a new bond between two of the vacancy's anions. Those gave no clearly lower form. Also relaxed: Ca2, 0.19 eV higher (its largest move is Ca's 0.20 Å); Ca1 from a starting structure with bonded anions, 1.76 eV higher (its largest move is O's 0.98 Å and its shortest new contact is O–O at 1.40 Å); Ca1 from a starting structure with bonded anions, 2.14 eV higher (its largest move is O's 0.92 Å and its shortest new contact is O–O at 1.43 Å).", "The remaining notes are on the crystal's structure and ground state.", "The magnetic order is undecided, since the lowest states are too close to rank with confidence."]}, "run_times": {"this_property": ["The learned potential PET-OMat, relaxations of a supercell with a vacancy (111 atoms, 2 defect positions): 72 s on 16 vCPUs (Intel Xeon).", "r²SCAN+U relaxation in a fixed cell, 14 runs (8 k-points, spin-polarised): from 2.5 min (111 atoms, 11 steps) to 17 min (111 atoms, 16 steps) on 16 vCPUs, summing to 2.1 h.", "r²SCAN+U single point, 3 runs (spin-polarised): from 26 s (28 atoms, 32 k-points) to 6.3 min (111 atoms, 32 k-points) on 16 vCPUs, summing to 7.6 min.", "Together these used 35 vCPU-hours.", "Its runs, timed or not, include those on the perfect crystal, but not any shared ones behind its element's energy."]}}